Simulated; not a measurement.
{"formula": "Pd8CuSi2", "space_group": "Immm", "property": "Bader charges", "method": {"name": "r²SCAN, with Bader's analysis of the density", "program": "our DFT code", "known_error": "In our tests on over 100 crystals, our DFT code's and VASP's mean charges of an element differed by 0.01 e in the median, and by about 0.3 e at most, in perchlorates, where our DFT code's match a calculation with all the electrons."}, "notes": ["Sites are numbered by element in the order of the structure's list, and are given only where an element's atoms differ by 0.05 e or more.", "A Bader charge is not an oxidation state: in a salt it's usually smaller, and in an alloy it also counts how the atoms share the space.", "Our own script averages the atoms' charges, and gives any maximum of the density on a bond between two like atoms of a non-metal or metalloid to those atoms.", "Electrons between the atoms, as in an electride, count as an atom's unless the density has a maximum there."], "structure": {"cell": {"a": 3.955, "b": 6.901, "c": 11.527}, "sites": [["Pd", "4g", 0, 0.3101, 0], ["Pd", "4i", 0, 0, 0.1428], ["Pd", "8l", 0, 0.2187, 0.3371], ["Cu", "2b", 0, 0.5, 0.5], ["Si", "4j", 0.5, 0, 0.3083]], "relaxed_in": "r²SCAN", "starting_structure": "a calculated one from the Alexandria database"}, "values": {"mean_charges_e": {"Pd": -0.23, "Cu": 0.26, "Si": 0.79}, "charges_of_unlike_sites_e": {"Pd1": -0.2, "Pd2": -0.16, "Pd3": -0.28}, "mean_basin_volumes_Å3": {"Pd": 15.6, "Cu": 11.2, "Si": 10.8}}, "ground_state": {"method": "r²SCAN", "program": "our DFT code", "energy_above_hull_meV_per_atom": 59, "magnetic_order": "none"}, "run_times": {"this_property": ["Our DFT code, r²SCAN single point with Bader charges (11 atoms, 540 k-points): 70 s on 4 vCPUs (Intel Xeon)."]}}